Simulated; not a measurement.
{"material": "amorphous SiO₂/largely crystalline HfO₂ with an oxide layer of 75% W and 25% Nb", "family": "dipole layers between amorphous silica and largely crystalline hafnia", "design": {"dopant": "W", "codopant": "Nb", "share": 25}, "added_cations_1e14_per_cm2": {"Nb": 1.81, "W": 5.44}, "method": "Learned potentials made this structure. NEP89 quenched the two films, and PET-MAD relaxed them, and then, with every mass set to 25 u, melted the middle of the stack at 5000 K, held it at 3200 K for 4.5 ps, cooled it to 1400 K in 9 ps and then to 100 K, and relaxed it. r²SCAN at 500 eV (PAW, Γ point, dipole correction) then relaxed it for up to 12 steps, towards 0.12 eV/Å. Atoms tagged 0 stayed where the potentials put them, and those tagged 2 moved as one body. The undoped stacks' and crystalline oxides' values were calculated beforehand in the DFT code, with the same PAW files. A threshold shift is the vacuum step of a blank, which is the same stack with a layer of HfO₂, less this stack's.", "check_against_measurements": "This method missed its check: for six elements, differences between mean shifts were 0.32 V off, where 0.25 was allowed and predicting no change gives 0.44. That supports a large change's direction, and not its size. The other quantities are unchecked. No measured shift was compared for Nb. No measured shift was compared for W.", "limits": "There is no silicon channel, gate metal or fixed charge, and the layer was put at the interface by hand. The potentials have no explicit long-range electrostatics. PET-MAD's energies favour large dipoles more than r²SCAN's do, so it probably exaggerates differences between layers. The slab's free faces can set its gap. The melt's height is fixed by an assumed volume for each oxide, which the added thickness mostly repeats.", "note": "This is one small glass. Its step scatters from glass to glass by 0.6 to 1.2 V, depending on the layer, so only the mean of many is a prediction. A state's shares are as the DFT code divides it among the atoms, and another division would give other shares.", "zero_of_the_shifts": "The blank only adds HfO₂ to HfO₂, which should shift nothing, yet its vacuum step lies 0.26 ± 0.05 V from that of the stack with no layer, for an unknown cause. So the zero of these shifts is unsure by about that much, and those from the blank were mostly more negative than the measured ones. This layer's mean shift is negative from the blank and positive from the stack with no layer, so the calculation doesn't show which way it moves a threshold.", "threshold_shift_of_all_cells_V": {"mean": -0.154, "standard_error": 0.077, "cells": 127, "mean_from_the_stack_with_no_layer": 0.11}, "r2SCAN": {"vacuum_step_hafnia_less_silica_eV": -0.774, "slab_gap_eV": 2.595, "highest_filled_state_shares": {"O": 0.95, "Si": 0.0, "Hf": 0.04, "W": 0.0, "Nb": 0.0}, "lowest_empty_state_shares": {"O": 0.37, "Si": 0.0, "Hf": 0.07, "W": 0.56, "Nb": 0.0}, "threshold_shift_V": -0.224, "largest_force_left_eV_per_angstrom": 0.11, "dopants": {"Nb": {"effective_coordination_number": 4.55, "oxygen_bond_angstrom": 1.895, "share_of_its_oxygens_on_Si": 0.22, "share_of_its_oxygens_on_Hf": 0.22}, "W": {"effective_coordination_number": 4.47, "oxygen_bond_angstrom": 1.83, "share_of_its_oxygens_on_Si": 0.07, "share_of_its_oxygens_on_Hf": 0.68}}, "Si_O_Si_bridges": 46, "oxygens_on_one_Si": 4, "O_O_bonds": 0}, "structure_from_the_learned_potentials": {"cell_angstrom": [10.5, 10.5, 31.0], "elements": "O O Si Si Si Si O Si O O O Si O O O O O O O O Si Si Si Si O O O O O O O Si O O O O O O Si O Si O O O Si Si Si Si O O Si Si Si O O O Si O O O O O O Si Si Si O O O O O O Hf O O O Hf O Hf O O Hf Hf O Hf O O O O Hf O Hf Hf O O O O O O O O O O O O O O O O Hf O O Hf Hf O Hf O O O O Hf Hf Hf O Hf Hf Hf Hf O O O O O O Hf O O O O Hf Hf O O Hf O O O W O O O Nb W O O O O Nb O O W O O O W O W O O O O O O W O", "tags": "0100001111100111010100100100001000100110110110111110111110110001001100001121112222212221222111221122212121111112122221121212122112112221121121211111111111111111111111111111111", "positions_angstrom": [[1.488, 1.186, 7.153], [3.692, 1.422, 10.158], [5.208, 3.607, 6.497], [2.001, 6.512, 8.718], [0.108, 1.765, 7.847], [2.524, 10.424, 6.927], [10.351, 3.403, 11.465], [7.942, 0.991, 11.877], [3.298, 3.537, 11.77], [3.952, 1.017, 12.669], [7.307, 2.409, 12.344], [10.142, 4.735, 8.147], [2.964, 9.984, 8.446], [7.283, 8.589, 11.044], [3.149, 9.053, 11.927], [7.701, 10.337, 12.978], [0.076, 7.246, 5.353], [9.665, 6.685, 13.996], [6.92, 10.474, 6.366], [9.836, 0.311, 15.087], [5.449, 0.636, 6.699], [6.545, 5.991, 6.639], [4.198, 4.905, 11.703], [3.738, 6.014, 6.362], [5.057, 3.62, 8.113], [6.597, 3.785, 10.155], [7.717, 6.801, 5.883], [5.443, 2.107, 6.02], [2.614, 6.814, 5.529], [1.752, 9.341, 5.995], [2.264, 7.21, 10.155], [5.653, 4.68, 9.177], [9.348, 0.839, 7.338], [1.266, 7.563, 7.722], [5.196, 9.505, 9.99], [9.539, 5.99, 7.327], [3.376, 6.123, 7.947], [1.298, 5.242, 13.741], [9.511, 4.703, 11.048], [9.103, 8.836, 6.468], [3.981, 9.932, 13.018], [0.268, 1.719, 9.442], [10.342, 3.314, 7.367], [9.534, 0.976, 11.65], [6.882, 3.849, 11.751], [9.23, 7.217, 6.283], [3.142, 1.927, 11.604], [6.944, 8.952, 12.605], [4.527, 5.278, 10.16], [9.194, 4.598, 9.465], [0.187, 1.894, 11.046], [4.172, 0.146, 9.324], [2.606, 7.535, 11.71], [8.153, 4.837, 11.936], [10.402, 5.95, 11.512], [1.325, 7.623, 12.696], [0.358, 6.383, 13.005], [7.96, 9.428, 8.563], [1.594, 1.513, 11.711], [7.222, 0.631, 10.465], [6.523, 4.466, 6.071], [3.907, 4.44, 5.934], [3.986, 0.092, 6.18], [6.88, 9.654, 9.858], [1.427, 7.761, 6.105], [8.323, 10.082, 7.136], [5.583, 4.508, 12.463], [9.124, 8.471, 18.399], [5.176, 6.732, 6.172], [1.083, 5.178, 8.758], [6.45, 5.825, 8.289], [5.37, 0.556, 8.319], [7.391, 1.408, 21.49], [2.354, 0.216, 22.052], [7.508, 4.25, 23.824], [6.872, 4.411, 17.296], [0.596, 7.012, 21.514], [0.211, 6.243, 19.711], [7.509, 8.03, 25.203], [0.514, 6.784, 23.622], [4.009, 4.255, 23.834], [5.759, 5.366, 24.108], [4.007, 8.033, 25.209], [2.598, 7.935, 21.517], [5.759, 0.122, 24.116], [0.509, 4.254, 23.834], [9.258, 1.484, 25.596], [7.766, 3.228, 21.1], [2.258, 1.489, 25.603], [4.008, 2.785, 25.227], [5.759, 1.486, 25.594], [10.31, 6.847, 17.835], [7.169, 7.035, 21.452], [5.676, 0.254, 21.933], [2.259, 9.182, 25.64], [2.258, 3.934, 25.647], [5.757, 5.576, 22.047], [0.576, 9.039, 20.219], [9.255, 3.93, 25.645], [0.511, 9.508, 23.824], [4.001, 1.536, 23.64], [9.249, 5.142, 17.939], [2.257, 6.739, 25.587], [7.709, 2.146, 16.522], [7.507, 1.532, 23.638], [9.082, 0.354, 21.848], [2.854, 10.27, 17.29], [1.271, 0.932, 19.783], [0.244, 3.154, 20.449], [6.607, 1.195, 17.966], [7.954, 7.221, 16.436], [3.997, 6.784, 23.623], [9.002, 4.536, 20.209], [0.51, 8.032, 25.208], [5.761, 9.178, 25.635], [2.259, 0.128, 24.121], [7.509, 9.504, 23.817], [5.453, 8.673, 16.075], [9.129, 7.987, 21.616], [4.007, 9.509, 23.824], [6.883, 8.391, 17.951], [0.508, 2.785, 25.228], [4.003, 9.538, 21.564], [9.26, 6.734, 25.575], [9.006, 9.43, 20.286], [9.259, 5.365, 24.107], [2.258, 5.372, 24.112], [3.914, 6.316, 21.545], [5.208, 7.946, 21.394], [5.762, 3.931, 25.646], [8.661, 4.617, 15.264], [0.217, 0.214, 17.783], [5.757, 6.737, 25.574], [0.51, 1.536, 23.641], [7.508, 2.783, 25.224], [3.348, 9.712, 19.673], [7.714, 0.605, 19.594], [9.257, 9.175, 25.633], [7.597, 5.892, 19.976], [1.462, 1.967, 21.532], [9.26, 0.122, 24.117], [7.181, 8.549, 19.975], [7.507, 6.778, 23.62], [0.331, 2.3, 18.545], [3.135, 2.742, 20.824], [7.329, 7.722, 13.537], [5.416, 9.264, 12.948], [8.695, 3.648, 16.799], [8.897, 2.876, 18.694], [1.569, 8.093, 18.107], [6.22, 5.615, 14.994], [5.443, 5.428, 16.758], [1.762, 9.68, 18.88], [3.534, 9.899, 14.604], [5.535, 9.989, 18.131], [3.69, 5.896, 15.57], [2.177, 3.126, 18.415], [7.905, 6.444, 14.788], [2.094, 5.516, 22.006], [3.525, 6.276, 12.26], [2.142, 5.035, 15.378], [5.578, 6.844, 17.938], [2.448, 3.369, 15.515], [10.369, 2.924, 16.633], [4.383, 10.065, 16.273], [4.249, 4.158, 17.481], [3.784, 3.453, 19.193], [9.496, 5.466, 21.963], [10.371, 8.322, 16.115], [5.252, 2.326, 19.057], [7.812, 10.049, 16.888], [5.242, 1.103, 16.201], [1.061, 5.669, 16.659], [9.62, 9.878, 16.485], [3.978, 5.097, 19.875]]}, "structure_after_r2SCAN": {"cell_angstrom": [10.5, 10.5, 31.0], "elements": "O O Si Si Si Si O Si O O O Si O O O O O O O O Si Si Si Si O O O O O O O Si O O O O O O Si O Si O O O Si Si Si Si O O Si Si Si O O O Si O O O O O O Si Si Si O O O O O O Hf O O O Hf O Hf O O Hf Hf O Hf O O O O Hf O Hf Hf O O O O O O O O O O O O O O O O Hf O O Hf Hf O Hf O O O O Hf Hf Hf O Hf Hf Hf Hf O O O O O O Hf O O O O Hf Hf O O Hf O O O W O O O Nb W O O O O Nb O O W O O O W O W O O O O O O W O", "tags": "0100001111100111010100100100001000100110110110111110111110110001001100001121112222212221222111221122212121111112122221121212122112112221121121211111111111111111111111111111111", "positions_angstrom": [[1.488, 1.186, 7.153], [3.717, 1.395, 10.199], [5.208, 3.607, 6.497], [2.001, 6.512, 8.718], [0.108, 1.765, 7.847], [2.524, 10.424, 6.927], [10.349, 3.338, 11.456], [7.96, 0.903, 11.88], [3.326, 3.456, 11.826], [3.943, 0.911, 12.717], [7.318, 2.332, 12.317], [10.142, 4.735, 8.147], [2.964, 9.984, 8.446], [7.27, 8.505, 11.013], [3.152, 8.961, 11.99], [7.736, 10.22, 12.953], [0.076, 7.246, 5.353], [9.646, 6.432, 13.945], [6.92, 10.474, 6.366], [9.842, -0.394, 14.993], [5.449, 0.636, 6.699], [6.545, 5.991, 6.639], [4.209, 4.829, 11.711], [3.738, 6.014, 6.362], [5.057, 3.62, 8.113], [6.618, 3.77, 10.127], [7.717, 6.801, 5.883], [5.443, 2.107, 6.02], [2.614, 6.814, 5.529], [1.752, 9.341, 5.995], [2.263, 7.177, 10.174], [5.653, 4.68, 9.177], [9.348, 0.839, 7.338], [1.266, 7.563, 7.722], [5.189, 9.483, 9.969], [9.539, 5.99, 7.327], [3.376, 6.123, 7.947], [1.31, 5.036, 13.682], [9.525, 4.643, 11.036], [9.103, 8.836, 6.468], [4.007, 9.825, 13.078], [0.276, 1.693, 9.439], [10.342, 3.314, 7.367], [9.55, 0.909, 11.644], [6.897, 3.773, 11.722], [9.23, 7.217, 6.283], [3.157, 1.846, 11.659], [6.968, 8.834, 12.593], [4.509, 5.22, 10.164], [9.193, 4.569, 9.458], [0.2, 1.833, 11.046], [4.172, 0.146, 9.324], [2.608, 7.454, 11.745], [8.169, 4.762, 11.94], [10.442, 5.872, 11.48], [1.341, 7.488, 12.755], [0.392, 6.222, 13.0], [7.96, 9.428, 8.563], [1.603, 1.452, 11.718], [7.232, 0.565, 10.472], [6.523, 4.466, 6.071], [3.907, 4.44, 5.934], [3.986, 0.092, 6.18], [6.873, 9.603, 9.856], [1.427, 7.761, 6.105], [8.323, 10.082, 7.136], [5.61, 4.443, 12.435], [9.065, 7.884, 18.355], [5.176, 6.732, 6.172], [1.083, 5.178, 8.758], [6.45, 5.825, 8.289], [5.37, 0.556, 8.319], [7.302, 0.722, 21.489], [2.281, -0.376, 22.018], [7.412, 3.603, 23.82], [6.86, 3.902, 17.181], [0.53, 6.354, 21.528], [0.238, 5.692, 19.684], [7.412, 7.384, 25.199], [0.417, 6.137, 23.618], [3.912, 3.609, 23.83], [5.662, 4.72, 24.103], [3.91, 7.387, 25.205], [2.487, 7.294, 21.555], [5.662, -0.524, 24.112], [0.412, 3.608, 23.829], [9.162, 0.838, 25.592], [7.716, 2.538, 21.075], [2.161, 0.843, 25.599], [3.912, 2.139, 25.223], [5.662, 0.84, 25.59], [10.313, 6.26, 17.847], [7.082, 6.398, 21.426], [5.585, -0.411, 21.934], [2.162, 8.535, 25.636], [2.162, 3.288, 25.642], [5.657, 4.938, 22.04], [0.53, 8.53, 20.152], [9.158, 3.283, 25.641], [0.415, 8.862, 23.82], [3.904, 0.89, 23.636], [9.233, 4.53, 17.96], [2.16, 6.093, 25.583], [7.749, 1.721, 16.21], [7.41, 0.885, 23.634], [8.974, -0.334, 21.88], [2.869, 9.808, 17.335], [1.301, 0.376, 19.681], [0.154, 2.515, 20.302], [6.84, 0.851, 17.911], [7.91, 6.939, 16.289], [3.9, 6.138, 23.619], [8.891, 3.854, 20.201], [0.414, 7.385, 25.204], [5.664, 8.531, 25.631], [2.162, -0.519, 24.117], [7.412, 8.858, 23.813], [5.417, 8.291, 16.085], [9.081, 7.327, 21.586], [3.91, 8.862, 23.82], [6.817, 7.982, 17.928], [0.412, 2.138, 25.224], [3.918, 8.88, 21.585], [9.163, 6.088, 25.571], [8.955, 8.799, 20.283], [9.162, 4.719, 24.103], [2.162, 4.725, 24.108], [3.828, 5.667, 21.532], [5.12, 7.296, 21.366], [5.665, 3.285, 25.642], [8.678, 4.305, 15.189], [0.2, -0.354, 17.68], [5.66, 6.091, 25.57], [0.414, 0.89, 23.637], [7.412, 2.136, 25.22], [3.345, 8.995, 19.665], [7.715, -0.027, 19.616], [9.161, 8.528, 25.629], [7.499, 5.217, 19.987], [1.47, 1.372, 21.434], [9.163, -0.525, 24.112], [7.119, 7.92, 19.958], [7.41, 6.132, 23.616], [0.286, 1.705, 18.424], [3.111, 2.154, 20.714], [7.326, 7.567, 13.502], [5.449, 9.182, 12.932], [8.692, 3.199, 16.621], [8.686, 2.141, 18.489], [1.591, 7.51, 18.09], [6.23, 5.259, 14.939], [5.439, 4.96, 16.689], [1.774, 9.094, 18.859], [3.615, 9.725, 14.661], [5.583, 9.637, 18.133], [3.696, 5.429, 15.497], [2.186, 2.46, 18.284], [7.865, 6.159, 14.661], [2.012, 4.843, 22.0], [3.533, 6.192, 12.268], [2.128, 4.608, 15.292], [5.599, 6.36, 17.872], [2.405, 2.932, 15.248], [10.368, 2.464, 16.562], [4.448, 9.746, 16.369], [4.21, 3.699, 17.398], [3.771, 2.896, 19.072], [9.435, 4.782, 21.919], [10.451, 7.702, 16.15], [5.303, 1.878, 18.976], [7.846, 9.645, 16.925], [5.323, 0.783, 16.288], [1.073, 5.101, 16.657], [9.622, 9.246, 16.435], [3.877, 4.526, 19.818]]}, "run_times": ["melt and quench of 2 cells with the learned potential PET-MAD, 64 runs (175 atoms): 2,221 to 6,387 s each on 4 vCPUs (AMD EPYC, Intel Xeon).", "r²SCAN relaxation, 128 runs (175 atoms): 112 to 1,471 s each on 16 vCPUs (AMD EPYC, Intel Xeon).", "HSE06 single point, 4 runs (175 atoms): 628 to 1,194 s each on 16 vCPUs (AMD EPYC, Intel Xeon)."]}